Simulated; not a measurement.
{"formula": "MnP2O6", "space_group": "C2/c", "property": "band gap", "method": {"name": "HSE06, without phonons or spin–orbit coupling", "program": "dft", "known_error": "We have no test on such salts of divalent manganese, and in our tests on ten ionic halides without moments, to which it gave 4 to 6 eV, HSE06 was 1.1 to 2.6 eV narrower than the measured band gap."}, "notes": ["The least direct gap is taken within one spin.", "Excitations within a partly filled d shell can absorb light far below this gap.", "Coordinates of k are in the reciprocal axes of the conventional cell.", "The remaining notes are on the crystal's structure and ground state.", "r²SCAN+U can choose the wrong magnetic order, or give one to a crystal that really has none."], "caution": "The crystal's structure or ground state is in some doubt; see the notes after the results.", "structure": {"cell": {"a": 12.113, "b": 8.47, "c": 10.245, "beta": 119.44}, "sites": [["Mn", "4c", 0.25, 0.25, 0], ["Mn", "4e", 0, 0.5442, 0.25], ["P", "8f", 0.0091, 0.2335, 0.4782], ["P", "8f", 0.1938, 0.0069, 0.6943], ["O", "8f", 0.0343, 0.372, 0.4104], ["O", "8f", 0.0455, 0.257, 0.9189], ["O", "8f", 0.0792, 0.1128, 0.1525], ["O", "8f", 0.1378, 0.1354, 0.563], ["O", "8f", 0.2045, 0.423, 0.8229], ["O", "8f", 0.2282, 0.0775, 0.8406]], "relaxed_in": "r²SCAN+U (U = 1.7 eV on Mn)", "starting_structure": "a measured one from the Crystallography Open Database"}, "values": {"band_gap_eV": 5.55, "gap_type": "indirect", "valence_top_at": "zone-boundary point k = (0.5, 0.5, 0)", "conduction_bottom_at": "Γ", "least_direct_gap_eV": 5.58, "least_direct_gap_at": "Γ", "sizes_of_the_largest_moments_within_atomic_spheres_μB": {"Mn": 4.25}}, "ground_state": {"method": "r²SCAN+U", "program": "dft", "energy_above_hull_meV_per_atom": 0, "band_gap_eV": 4.44, "magnetic_order": "ferrimagnetic", "kind_of_order_is_decided_in_this_method": false}, "notes_on_the_results": {"notes": ["Both edges belong to the majority spin.", "The remaining notes are on the crystal's structure and ground state.", "The magnetic order is undecided, since the lowest states are too close to rank with confidence.", "The gap depends on the order: in r²SCAN+U and on the same k-points, another state, with opposed spins and no net moment, has a gap that is 0.14 eV wider."]}, "run_times": {"this_property": ["HSE06 single point (36 atoms, 16 k-points, spin-polarised): 38 s on 16 vCPUs (AMD EPYC)."]}}